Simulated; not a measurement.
{"formula": "C19H14NP", "space_group": "P-1", "property": "refractive index and optical absorption", "method": {"name": "r²SCAN+rVV10 by independent particles, moved to HSE06's gap, without excitons, local fields, phonons or spin–orbit coupling", "program": "dft", "known_error": "In our tests on three crystals of molecules or rare-gas atoms the refractive index was 6 to 9% too high, partly because their relaxed cells are denser than the measured ones."}, "notes": ["Local fields, which are strong in a molecule or a molecular ion, would lower the index most along its bonds, and can halve the birefringence.", "The onsets rest on HSE06's gap, which is too narrow in such crystals, and leave out excitons, which lower a real edge and so take back much of that error, or reverse it. In our two tests, that gap lay 0.3 and 0.4 eV above the measured edge of absorption.", "The remaining notes are on the crystal's structure and ground state.", "In a crystal of molecules, the gap in r²SCAN+rVV10 was typically 35 to 45% narrower than by G₀W₀ in our tests."], "values": {"refractive_index_at_long_wavelengths": 1.86, "electronic_permittivity": 3.45, "refractive_index_at_589_nm": 1.92, "refractive_index_at_589_nm_by_polarisation": {"at 8° from c": 1.81, "nearly perpendicular to the bc plane": 1.92, "at 23° from b": 2.03}, "birefringence_at_long_wavelengths": 0.186, "birefringence_at_589_nm": 0.215, "abbe_number": 18, "onset_of_direct_absorption_at_1_per_μm_eV": 3.73, "onset_above_band_gap_eV": 0.05, "onset_of_direct_absorption_at_10_per_μm_eV": 4.0, "direct_absorption_at_589_nm_per_μm": 0, "efficiency_of_an_ideal_solar_cell_0.5_μm_thick_by_direct_absorption_percent": 0.5}, "structure": {"cell": {"a": 8.294, "b": 9.896, "c": 10.26, "alpha": 107.15, "beta": 103.63, "gamma": 108.66}, "sites": [["C", "2i", 0.0109, 0.207, -0.0023], ["C", "2i", 0.0374, 0.5801, 0.383], ["C", "2i", 0.0411, 0.7174, 0.4727], ["C", "2i", 0.0722, 0.3378, 0.9671], ["C", "2i", 0.1045, 0.2083, 0.1304], ["C", "2i", 0.1161, 0.1251, 0.445], ["C", "2i", 0.122, 0.2655, 0.5405], ["C", "2i", 0.1275, 0.5381, 0.7215], ["C", "2i", 0.2259, 0.4708, 0.069], ["C", "2i", 0.2574, 0.341, 0.2326], ["C", "2i", 0.2908, 0.3843, 0.646], ["C", "2i", 0.2899, 0.5203, 0.7361], ["C", "2i", 0.3199, 0.4738, 0.2029], ["C", "2i", 0.3451, 0.0628, 0.8588], ["C", "2i", 0.3635, 0.1807, 0.8085], ["C", "2i", 0.4304, 0.9644, 0.8224], ["C", "2i", 0.4444, 0.8963, 0.3129], ["C", "2i", 0.464, 0.0149, 0.2631], ["C", "2i", 0.4688, 0.2019, 0.7219], ["H", "2i", 0.0002, 0.336, 0.8632], ["H", "2i", 0.0572, 0.1074, 0.1562], ["H", "2i", 0.11, 0.895, 0.082], ["H", "2i", 0.1288, 0.6446, 0.7924], ["H", "2i", 0.163, 0.565, 0.3958], ["H", "2i", 0.1684, 0.8114, 0.5538], ["H", "2i", 0.2714, 0.573, 0.0447], ["H", "2i", 0.2635, 0.0478, 0.9263], ["H", "2i", 0.2941, 0.2549, 0.8359], ["H", "2i", 0.3279, 0.3426, 0.3373], ["H", "2i", 0.362, 0.8815, 0.3799], ["H", "2i", 0.4174, 0.6125, 0.8192], ["H", "2i", 0.3981, 0.0914, 0.2931], ["H", "2i", 0.4147, 0.872, 0.861], ["P", "2i", 0.4958, 0.351, 0.6477], ["N", "2i", 0.1106, 0.0114, 0.3654]], "relaxed_in": "r²SCAN+rVV10", "starting_structure": "a measured one from the Crystallography Open Database"}, "ground_state": {"method": "r²SCAN+rVV10", "program": "dft", "energy_above_hull_meV_per_atom": 214, "magnetic_order": "none"}, "notes_on_the_results": {"notes": ["Every transition is moved up by 0.76 eV, which makes the least direct gap 3.69 eV, as in HSE06. That is also its band gap, to within 0.02 eV.", "The transition across r²SCAN+rVV10's least direct gap, at Γ, is forbidden or nearly so: its Kane energy 2|p|²/m is under 0.01 eV. The first transition at that point whose mean Kane energy is 1 eV or more lies 0.77 eV higher.", "Some polarisation reaches 1 per μm at 3.70 eV, and at 3.81 eV all of them do, a spread of 0.11 eV. The first polarisation lies at 25° from b and the last at 23° from c, 79° apart.", "Up to 11 eV, the mean ε₂, smoothed by 0.1 eV, has peaks of 0.79 at 4.0 eV, 3.2 at 4.8 eV, 5.5 at 5.7 eV and 1.8 at 9.2 eV.", "The remaining notes are on the crystal's structure and ground state.", "Its volume ends 5% smaller than in the measured structure from which it began. The calculation leaves out thermal and zero-point expansion."]}, "run_times": {"this_property": ["HSE06 single point with band energies (70 atoms, 12 k-points, bands at 4 k-points): 39 s on 32 vCPUs (Intel Xeon).", "r²SCAN+rVV10 single point with independent-particle optics (70 atoms, 36 k-points, 271 bands, k·p interpolation between the k-points): 62 s on 16 vCPUs (Intel Xeon).", "r²SCAN+rVV10 single point with independent-particle optics (70 atoms, 36 k-points, 1 k-point for the optics, 99 empty bands): 64 s on 16 vCPUs (Intel Xeon).", "Together these used 54 vCPU-minutes."]}}